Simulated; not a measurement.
{"formula": "Ta2Co3Zn2", "space_group": "R-3m", "property": "Bader charges", "method": {"name": "r²SCAN, with Bader's analysis of the density", "program": "our DFT code", "known_error": "In our tests on over 100 crystals, our DFT code's and VASP's mean charges of an element differed by 0.01 e in the median, and by about 0.3 e at most, in perchlorates, where our DFT code's match a calculation with all the electrons."}, "notes": ["Sites are numbered by element in the order of the structure's list, and are given only where an element's atoms differ by 0.05 e or more.", "A Bader charge is not an oxidation state: in a salt it's usually smaller, and in an alloy it also counts how the atoms share the space.", "Our own script averages the atoms' charges, and gives any maximum of the density on a bond between two like atoms of a non-metal or metalloid to those atoms.", "Electrons between the atoms, as in an electride, count as an atom's unless the density has a maximum there.", "The values leave out spin–orbit coupling.", "The remaining notes are on the crystal's structure and ground state.", "r²SCAN puts the magnetic metals Cr, Fe and Co too low in energy beside many of their compounds, so one that has been made can seem unstable, most of all where that element is among its competing phases.", "r²SCAN can give a metal moments that are too large, or that the real one lacks, and can choose the wrong order."], "values": {"mean_charges_e": {"Ta": 1.17, "Co": -0.78, "Zn": -0.01}, "charges_of_unlike_sites_e": {"Co1": -0.36, "Co2": -0.98}, "mean_basin_volumes_Å3": {"Ta": 14.2, "Co": 13.5, "Zn": 14.3}}, "structure": {"cell": {"a": 4.214, "c": 19.042}, "sites": [["Ta", "6c", 0, 0, 0.3869], ["Co", "3a", 0, 0, 0], ["Co", "6c", 0, 0, 0.2596], ["Zn", "6c", 0, 0, 0.1325]], "relaxed_in": "r²SCAN", "starting_structure": "a calculated one from the Alexandria database"}, "ground_state": {"method": "r²SCAN", "program": "our DFT code", "energy_above_hull_meV_per_atom": 123, "magnetic_order": "antiferromagnetic"}, "run_times": {"this_property": ["Our DFT code, r²SCAN single point with Bader charges (14 atoms, 432 k-points, spin-polarised): 31 s on 16 vCPUs (AMD EPYC)."]}}